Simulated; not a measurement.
{"formula": "N3H", "space_group": "Cc", "property": "spin–orbit splittings at the band edges", "method": {"name": "r²SCAN with spin–orbit coupling", "program": "dft", "known_error": "In our tests on 11 semiconductors with no atom heavier than tellurium, r²SCAN's split-off energies were typically 5% under the measured ones (in Carrier and Wei, arXiv:cond-mat/0403409), while its gaps are usually too narrow, and its spin splittings have had only one test against measurement (Sakano et al., arXiv:1205.3005)."}, "notes": ["The bands, and so the gap, were made self-consistent with spin–orbit coupling, with no atom moved.", "Coordinates of k are in the reciprocal axes of the conventional cell.", "The remaining notes are on the crystal's structure and ground state.", "In a crystal of molecules, the gap in r²SCAN+rVV10 was typically 35 to 45% narrower than by G₀W₀ in our tests."], "values": {"r²SCAN_gap_without_the_coupling_eV": 4.37, "r²SCAN_gap_with_the_coupling_eV": 4.37, "valence_top_at": "near k = (0.31, 0.42, 0.11)", "conduction_bottom_at": "near k = (0.01, 0.96, 0.03)", "valence_spin_splitting_meV": 0, "conduction_spin_splitting_meV": 1}, "structure": {"cell": {"a": 11.387, "b": 11.367, "c": 6.536, "beta": 120.19}, "sites": [["N", "4a", 0, 0.0134, 0], ["N", "4a", 0.0303, 0.0883, 0.4854], ["N", "4a", 0.0704, 0.1774, 0.4729], ["N", "4a", 0.071, 0.4669, 0.5034], ["N", "4a", 0.0842, 0.252, 0.9726], ["N", "4a", 0.1594, 0.425, 0.4977], ["N", "4a", 0.1907, 0.2859, 0.9901], ["N", "4a", 0.2593, 0.3918, 0.4904], ["N", "4a", 0.2779, 0.0369, 0.9845], ["N", "4a", 0.2843, 0.3287, 1.0048], ["N", "4a", 0.3198, 0.0537, 0.4876], ["N", "4a", 0.3537, 0.156, 0.492], ["H", "4a", 0.0785, 0.1613, 0.9812], ["H", "4a", 0.2689, 0.3009, 0.4965], ["H", "4a", 0.4421, 0.165, 0.4843], ["H", "4a", 0.4072, 0.4799, 0.4922]], "relaxed_in": "r²SCAN+rVV10", "starting_structure": "a measured one from the Crystallography Open Database"}, "ground_state": {"method": "r²SCAN+rVV10", "program": "dft", "energy_above_hull_meV_per_atom": 549, "magnetic_order": "none"}, "notes_on_the_results": {"notes": ["Without the coupling, neither edge is a threefold level that lies clear of the other bands, so no split-off energy is given.", "Spins at the valence edge: the band's two branches lie within 1 meV of each other. The edge lies 0.132 Å⁻¹ from the zone-boundary point k = (0.5, 0.5, 0), where time reversal makes them meet, and 2.7 meV higher than the band there. That is more than the splitting, so the edge has been moved by something else, and no linear coefficient describes it.", "Spins at the conduction edge: the band's two branches lie 1.0 meV apart. The edge lies 0.043 Å⁻¹ from the zone-boundary point k = (0, 1, 0), where time reversal makes them meet, and under 1 meV lower than the band there. At that point the level is fourfold, or nearly, so no one linear coefficient describes it. In the directions that were tried, a step of 0.004 Å⁻¹ parts the two levels nearest the gap as an α of up to 0.07 eV Å would, which doesn't count.", "The remaining notes are on the crystal's structure and ground state.", "Its volume ends 8% smaller than in the measured structure from which it began. The calculation leaves out thermal and zero-point expansion."]}, "run_times": {"this_property": ["r²SCAN single point (32 atoms, 24 k-points): 10 s on 4 vCPUs (AMD EPYC).", "r²SCAN single point (32 atoms, 120 k-points): 15 s on 16 vCPUs (AMD EPYC).", "r²SCAN single point with band energies, 2 runs (32 atoms, 24 k-points): 12 s (bands at 82 k-points) and 13 s (bands at 22 k-points) on 16 vCPUs (AMD EPYC).", "r²SCAN+SOC single point with band energies (32 atoms, 24 k-points, with a search for the band edges over many further k-points): 56 s on 16 vCPUs (AMD EPYC).", "Together these used 26 vCPU-minutes."]}}